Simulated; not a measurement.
{"property": "hyperfine couplings of a paramagnetic defect, as ESR and ENDOR would see them", "host": "diamond", "formula": "C", "defect": "Ge on a site of C next to a vacancy of C", "symbol": "Ge_C–v_C", "charge": 1, "spin_S": "1/2", "method": "Every coupling is calculated by DFT, and not measured, in the plane-wave PAW program VASP 6.6.1 (a patched build), with the tensors as in Szász, Hornos, Marsman and Gali (Phys. Rev. B 88, 075202). Each is under its method's name: the screened hybrid HSE06; DD-PBE0, an unscreened hybrid with a share of 1/ε∞ = 0.173 of exact exchange (with ε∞ from r²SCAN in our DFT code); the meta-GGA r²SCAN; or the GGA PBEsol. With less exact exchange a trapped carrier tends to spread further. The cell has 216 sites, on r²SCAN's lattice from our DFT code, with the Γ point alone, a cutoff of 400 eV and the PAW files C and Ge_d_GW. The starting structure and the spin came from an earlier search over sites, shapes and spins, in r²SCAN and HSE06 in our DFT code. HSE06 relaxed it at that spin, aiming at forces under 0.05 eV/Å. Each method was then made self-consistent at that one structure and spin, from HSE06's orbitals. The contact term includes VASP's perturbative term for the core's polarisation at C, which VASP finds with a GGA's potential in every method. It leaves out the frozen core's polarisation at Ge. The calculation is scalar-relativistic, with no spin–orbit coupling, and so has no g shift and no orbital term. It has no vibrations either. Nuclear spins, moments and abundances are from EasySpin's table, after Stone (IAEA INDC(NDS)-0658 and 0650).", "lab_check": "For nuclei other than transition-metal guests' own, the method passed its check against 73 measured couplings of 45 centres: HSE06's median error in a coupling's size was 7%, with 65 within 30%. DD-PBE0's was 7%, r²SCAN's 10% and PBEsol's 19%. HSE06's median error in 16 measured quadrupole couplings' sizes was 8%, and 58 of 71 centres had the point group of their source's model. Signs weren't checked, and many of the measured values were read from abstracts or from others' tables. Another 8 measured centres have no finished calculation.", "known_error": "In tests in HSE06 on a few centres, the largest coupling of the atom with the most spin changed by up to 7% in a cell twice as large (5 centres, in SiC, AlN, Si₃N₄ and HfO₂), by up to 3% with a higher cutoff and finer grids (9 centres), and by under 1% when relaxed further (10). In the first two of those tests, weaker couplings changed by up to 11% and 6%. All of those were at the Γ point. For five more centres in smaller cells of InGaZnO₄, In₂O₃ and ZnO, three of them at a mean-value point, the higher cutoff and finer grids changed none by over 4%. In narrower gaps the spin reaches further, and the errors are larger: for Se⁺ in Si, in PBEsol, 512 sites on a mesh changed the nearest Si's coupling by about 20%, and a weaker one by over a factor of two. Each PAW file was tested on a few small radicals or free ions, against all-electron X2C in PySCF in the same functional, with the coupling's operator by our own code. Each isotope below has VASP's error in a for the worst test with s-like spin, and for the worst with pure p or d spin, whose a comes from polarisation alone, where there was such a test. Those errors are percentages of the all-electron HSE06 value, and a positive one lies on the side away from zero. With p or d spin, much of r²SCAN's and PBEsol's difference from HSE06 in a is this error in the core's treatment, so b and the atoms' spins compare the functionals more fairly. The field gradients weren't tested in that way. Quadrupole couplings of B, Zn, Ga, Ge and In may be somewhat off. Searching 61 defects again, with three times the random moves, found a lower state at 7 of their 183 stable charges (4%).", "definitions": "Couplings are for H = S·A·I, with the state's whole spin S, and include the sign of the isotope's magnetic moment. The isotropic part a is the contact term. The axial part b is half of the dipolar principal value of largest size, so an axial tensor has a + 2b along its axis and a − b across it. At g = 2, 28.0 MHz splits a line by 1 mT. Vzz is the electric field gradient's principal value of largest size, and η is |Vxx − Vyy|/|Vzz|. In the methods other than HSE06, b and Vzz are from the principal values whose axes lie nearest to HSE06's. An atom's spin is the net spin, in electrons, of all the space that is nearer to it than to any other atom, so a vacancy's is shared among its neighbours. The parts by angular momentum are those within its PAW sphere, which misses much of a diffuse orbital and can take in some of a neighbour's. Places are in Å from the defect's middle. They and the axes are in the Cartesian frame of the primitive cell below. A small v is a vacancy.", "notes": ["In like centres the energy changes little in HSE06 as the spin is shared otherwise among their atoms, so this one may share it otherwise, or show an average."], "structure_in_HSE06": {"in_words": "One Ge lies about midway between a 4-fold site of C and a 4-fold site of C, both empty, with 6 C at 2.02 to 2.04 Å.", "atoms_as_element_x_y_z_spin": ["Ge 0.00 0.00 0.00 -0.01", "C 1.37 -0.57 -1.37 0.23", "C -1.37 0.57 1.37 0.23", "C -0.57 1.39 -1.38 0.07", "C 1.38 1.39 0.57 0.07", "C -1.38 -1.39 -0.57 0.07", "C 0.57 -1.39 1.38 0.07"]}, "spin_on_all_atoms_by_element": {"HSE06": {"C": 1.01, "Ge": -0.01}, "DD-PBE0": {"C": 1.01, "Ge": -0.01}, "r²SCAN": {"C": 1.01, "Ge": -0.01}, "PBEsol": {"C": 0.99, "Ge": 0.01}}, "isotopes": {"⁷³Ge": {"I": "9/2", "γ/2π_MHz/T": -1.49, "Q_barn": -0.19, "natural_abundance_percent": 7.73, "tests_on_radicals": {"with s-like spin": {"all_electron_a_in_HSE06_MHz": -209, "VASP's_error_percent": {"HSE06": -3, "r²SCAN": -4, "PBEsol": 0}}, "with pure p spin": {"all_electron_a_in_HSE06_MHz": -60.2, "VASP's_error_percent": {"HSE06": -12, "r²SCAN": -18, "PBEsol": 1}}, "VASP's_error_in_b_in_HSE06_percent": -1}}, "¹³C": {"I": "1/2", "γ/2π_MHz/T": 10.708, "natural_abundance_percent": 1.07, "tests_on_radicals": {"with s-like spin": {"all_electron_a_in_HSE06_MHz": 288, "VASP's_error_percent": {"HSE06": 1, "r²SCAN": 9, "PBEsol": 5}}, "with pure p spin": {"all_electron_a_in_HSE06_MHz": 83.2, "VASP's_error_percent": {"HSE06": 5, "r²SCAN": 40, "PBEsol": 19}}, "VASP's_error_in_b_in_HSE06_percent": 3}}}, "about_the_shells": "No symmetry was imposed on the runs. The approximate point group has those of the crystal's operations that keep the nearby atoms within 0.07 Å (0.2 Å in a flexible network, if its bonds match), and the main spins and their couplings within 15%, in HSE06 or on a mesh if one was run. Spins and tensors are averaged over it, since the supercell and its k-point often have less symmetry than the defect. Where they split like nuclei by more than that, the group found is too low. A shell is the nuclei of one element that lie about as far from the defect's middle and whose principal values match within about 5% of the largest, by symmetry or by chance. Its values are their mean, and its place, neighbours and axis are those of one of them. Only the defect's own atoms, those with the most spin and the most strongly coupled are given, and none that lies nearly as close to the defect's image in the next cell. The values are for one frozen structure, whose spin can be gathered on fewer atoms than ESR finds. A real centre that hops or tunnels between like distortions shows their average, and one on another of the host's sites may differ.", "approximate_point_group": "C2h", "shells": [{"nucleus": "⁷³Ge", "count": 1, "role": "the defect's own", "place_Å": "0.00 0.00 0.00", "from_the_nearest_atom_with_the_most_spin_Å": 2.02, "neighbours": "6 C at 2.02 to 2.04 Å", "spin_on_each_atom": {"HSE06": -0.014, "DD-PBE0": -0.006, "r²SCAN": -0.013, "PBEsol": 0.014}, "spin_in_its_sphere_in_HSE06": {"s": -0.018, "p": -0.046, "d": 0.054}, "isotropic_a_MHz": {"HSE06": 61.8, "DD-PBE0": 52.2, "r²SCAN": 53.0, "PBEsol": 26.8}, "axial_b_MHz": {"HSE06": -1.06, "DD-PBE0": -0.91, "r²SCAN": -0.81, "PBEsol": -0.76}, "principal_values_in_HSE06_MHz": [63.4, 62.4, 59.7], "axis_of_b_in_HSE06": "0.52 0.68 -0.52", "quadrupole_coupling_eQVzz/h_MHz": {"HSE06": 16.7, "DD-PBE0": 16.9, "r²SCAN": 16.0, "PBEsol": 17.1}, "η_in_HSE06": 0.97}, {"nucleus": "¹³C", "count": 2, "role": "the one with the most spin in HSE06", "place_Å": "-1.37 0.57 1.37", "neighbours": "3 C at 1.51 to 1.53 Å and 1 Ge at 2.02 Å", "spin_on_each_atom": {"HSE06": 0.229, "DD-PBE0": 0.219, "r²SCAN": 0.212, "PBEsol": 0.185}, "spin_in_its_sphere_in_HSE06": {"s": 0.016, "p": 0.146}, "isotropic_a_MHz": {"HSE06": 85.4, "DD-PBE0": 78.7, "r²SCAN": 88.6, "PBEsol": 60.8}, "core's_part_of_a_in_HSE06_MHz": -30.3, "axial_b_MHz": {"HSE06": 26.7, "DD-PBE0": 25.7, "r²SCAN": 25.4, "PBEsol": 21.4}, "principal_values_in_HSE06_MHz": [139, 59.1, 58.3], "axis_of_b_in_HSE06": "-0.57 0.59 0.57"}, {"nucleus": "¹³C", "count": 4, "place_Å": "-1.38 -1.39 -0.57", "from_the_nearest_atom_with_the_most_spin_Å": 2.76, "neighbours": "3 C at 1.51 to 1.52 Å and 1 Ge at 2.04 Å", "spin_on_each_atom": {"HSE06": 0.073, "DD-PBE0": 0.07, "r²SCAN": 0.07, "PBEsol": 0.06}, "spin_in_its_sphere_in_HSE06": {"s": 0.005, "p": 0.047}, "isotropic_a_MHz": {"HSE06": 25.4, "DD-PBE0": 23.2, "r²SCAN": 27.6, "PBEsol": 17.8}, "core's_part_of_a_in_HSE06_MHz": -9.86, "axial_b_MHz": {"HSE06": 8.87, "DD-PBE0": 8.47, "r²SCAN": 8.7, "PBEsol": 7.17}, "principal_values_in_HSE06_MHz": [43.2, 16.7, 16.4], "axis_of_b_in_HSE06": "0.47 0.67 0.57"}, {"nucleus": "¹³C", "count": 2, "place_Å": "-3.11 0.46 3.11", "from_the_nearest_atom_with_the_most_spin_Å": 2.46, "neighbours": "4 C at 1.54 to 1.56 Å", "spin_on_each_atom": {"HSE06": 0.016, "DD-PBE0": 0.016, "r²SCAN": 0.017, "PBEsol": 0.015}, "spin_in_its_sphere_in_HSE06": {"s": 0.002, "p": 0.012}, "isotropic_a_MHz": {"HSE06": 9.73, "DD-PBE0": 9.2, "r²SCAN": 11.0, "PBEsol": 7.67}, "core's_part_of_a_in_HSE06_MHz": -2.37, "axial_b_MHz": {"HSE06": 2.37, "DD-PBE0": 2.34, "r²SCAN": 2.48, "PBEsol": 2.15}, "principal_values_in_HSE06_MHz": [14.5, 7.48, 7.24], "axis_of_b_in_HSE06": "-0.61 0.51 0.61"}, {"nucleus": "¹³C", "count": 4, "place_Å": "-3.14 2.25 1.34", "from_the_nearest_atom_with_the_most_spin_Å": 2.44, "neighbours": "4 C at 1.53 to 1.55 Å", "spin_on_each_atom": {"HSE06": 0.017, "DD-PBE0": 0.017, "r²SCAN": 0.018, "PBEsol": 0.016}, "spin_in_its_sphere_in_HSE06": {"s": 0.002, "p": 0.012}, "isotropic_a_MHz": {"HSE06": 8.73, "DD-PBE0": 8.23, "r²SCAN": 9.71, "PBEsol": 6.73}, "core's_part_of_a_in_HSE06_MHz": -2.58, "axial_b_MHz": {"HSE06": 2.64, "DD-PBE0": 2.62, "r²SCAN": 2.77, "PBEsol": 2.42}, "principal_values_in_HSE06_MHz": [14.0, 6.11, 6.07], "axis_of_b_in_HSE06": "-0.62 0.63 0.47"}, {"nucleus": "¹³C", "count": 4, "place_Å": "2.26 -1.38 -0.45", "from_the_nearest_atom_with_the_most_spin_Å": 1.51, "neighbours": "4 C at 1.51 to 1.55 Å", "spin_on_each_atom": {"HSE06": 0.005, "DD-PBE0": 0.006, "r²SCAN": 0.005, "PBEsol": 0.008}, "spin_in_its_sphere_in_HSE06": {"s": -0.001, "p": 0.002}, "isotropic_a_MHz": {"HSE06": -7.34, "DD-PBE0": -6.49, "r²SCAN": -6.76, "PBEsol": -4.27}, "core's_part_of_a_in_HSE06_MHz": -0.66, "axial_b_MHz": {"HSE06": 1.76, "DD-PBE0": 1.76, "r²SCAN": 1.85, "PBEsol": 1.68}, "principal_values_in_HSE06_MHz": [-9.26, -8.93, -3.82], "axis_of_b_in_HSE06": "-0.56 0.82 -0.04"}, {"nucleus": "¹³C", "count": 2, "place_Å": "2.20 0.42 -2.20", "from_the_nearest_atom_with_the_most_spin_Å": 1.53, "neighbours": "4 C at 1.53 to 1.56 Å", "spin_on_each_atom": {"HSE06": -0.001, "DD-PBE0": 0.0, "r²SCAN": -0.001, "PBEsol": 0.003}, "spin_in_its_sphere_in_HSE06": {"s": -0.001, "p": -0.003}, "isotropic_a_MHz": {"HSE06": -8.07, "DD-PBE0": -7.29, "r²SCAN": -7.87, "PBEsol": -5.35}, "core's_part_of_a_in_HSE06_MHz": 0.48, "axial_b_MHz": {"HSE06": 0.78, "DD-PBE0": 0.79, "r²SCAN": 0.8, "PBEsol": 0.82}, "principal_values_in_HSE06_MHz": [-9.2, -8.5, -6.52], "axis_of_b_in_HSE06": "0.66 -0.37 -0.66"}, {"nucleus": "¹³C", "count": 4, "place_Å": "-2.25 1.34 -3.14", "from_the_nearest_atom_with_the_most_spin_Å": 4.46, "neighbours": "4 C at 1.53 to 1.54 Å", "spin_on_each_atom": {"HSE06": 0.005, "DD-PBE0": 0.005, "r²SCAN": 0.005, "PBEsol": 0.005}, "spin_in_its_sphere_in_HSE06": {"s": 0.001, "p": 0.003}, "isotropic_a_MHz": {"HSE06": 3.26, "DD-PBE0": 3.06, "r²SCAN": 3.68, "PBEsol": 2.51}, "core's_part_of_a_in_HSE06_MHz": -0.64, "axial_b_MHz": {"HSE06": 0.73, "DD-PBE0": 0.75, "r²SCAN": 0.83, "PBEsol": 0.76}, "principal_values_in_HSE06_MHz": [4.72, 2.59, 2.46], "axis_of_b_in_HSE06": "-0.51 0.70 -0.51"}], "agreement_between_methods": {"about": "Each is against HSE06. The overlap is 1 − Σ|s − s′|/Σ(|s| + |s′|) over all atoms, and is 1 where their spins are the same. The counts and the mean are over the shells above that have a principal value of 5 MHz or more in HSE06, and the mean is of the changes' sizes, in the principal value whose axis lies nearest to that of HSE06's largest.", "DD-PBE0": {"overlap_of_the_atoms'_spins": 0.97, "shells_with_the_same_sign_of_a": "7 of 7", "same_strongest_shell": true, "mean_change_in_the_largest_principal_value_percent": 8}, "r²SCAN": {"overlap_of_the_atoms'_spins": 0.95, "shells_with_the_same_sign_of_a": "7 of 7", "same_strongest_shell": true, "mean_change_in_the_largest_principal_value_percent": 7}, "PBEsol": {"overlap_of_the_atoms'_spins": 0.86, "shells_with_the_same_sign_of_a": "7 of 7", "same_strongest_shell": true, "mean_change_in_the_largest_principal_value_percent": 29}}, "host_crystal": {"space_group": "Fd-3m", "primitive_cell_Å": ["0.0000 1.7799 -1.7799", "-1.7799 -1.7799 0.0000", "0.0000 1.7799 1.7799"], "supercell_matrix": [[-3, 0, 3], [-3, 0, -3], [-3, -6, -3]], "nearest_image_Å": 10.7}, "run_times": ["a rough start in PBEsol or PBEsol+U, an HSE06 relaxation, and the couplings in HSE06 and then in the three other methods, in VASP (215 atoms): 2,714 s on 16 vCPUs (AMD EPYC)."]}